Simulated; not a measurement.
{"material": "amorphous Sr₀.₈Ge₀.₂O₁.₂ on 4H-SiC", "family": "amorphous insulators on GaN and silicon carbide", "design": {"channel": "4H-SiC", "host": "Sr", "guest": "Ge", "share": 0.2, "nitrogen": 0}, "what": "one periodic stack of amorphous Sr₀.₈Ge₀.₂O₁.₂ and 4H-SiC(0001), with two interfaces", "formula": "Sr36C120Ge9H24O66Si120", "method": "Quenched from the melt with the learned potential PET-MAD, and partly relaxed in r²SCAN with the channel's inner planes held. The barriers use this stack's line-up, HSE06 edges for the channel, and dielectric-dependent PBE0 edges for the vibrating glass. The channel is two mirrored halves, whose backs are capped with hydrogen and face each other across a gap.", "check_against_measurements": {"summary": "Barriers for holes were compared with 18 photoemission values from three groups, mostly of simple oxides on GaN. A change of insulator within one group's values was 0.63 eV off, against 1.03 eV for predicting no change, but among the metal oxides alone it was hardly better than predicting no change. Barriers for electrons failed the same check (1.6 eV off, no better than no change), and oxynitrides, the interface's own dipole and the other properties are unchecked.", "properties": {"barrier for holes": {"bar": "missed, with an error in a change of 0.63 eV, where 0.5 was allowed and predicting no change gives 1.03", "least_change_taken_as_resolved": "0.65 eV"}}, "failed": {"barrier for electrons": "an error in a change of 1.63 eV, against a bar of 0.50 and 1.60 for predicting no change"}}, "known_limit": "Against 12 measured cases on GaN and SiC, ten of this method's conduction edges were within about 0.8 eV, as often high as low. MgO's was about 3 eV too low, and that of an oxide of Al and Ti 1.5 eV too high. So a change in the barrier for electrons between insulators was no better than predicting none.", "caveats": ["By our own rule, a cell is partly crystallised if its cations' strongest Bragg peak is over half a perfect crystal's. Glassy ones have 0.15 to 0.4 of it, and some lie between.", "The hybrid's gaps of these glasses can miss those of real films by about 2 eV either way. Silica's is 9.9 eV against a measured 8.9 (Afanas'ev and Stesmans, 2000), and MgO's barriers on GaN are 2.3 eV for holes and 0.1 for electrons, against a measured 1.2 and 2.8 (Supardan and colleagues, 2019)."], "quench_ps": 13.8, "partly_crystallised": false, "strongest_bragg_peak_of_the_cations": 0.245, "barriers_ev": {"electrons": -0.504, "holes": 2.113}, "r2scan_gap_at_one_k_point_ev": 0.774, "largest_force_left_ev_angstrom": 0.083, "structure_from_learned_potential": {"lattice_angstrom": [[9.228, 5.328, 0.0], [-9.228, 5.328, 0.0], [0.0, 0.0, 50.433]], "sites_fractional": [["Si", 0.9944, 0.5028, 0.5461], ["Si", 0.1656, 0.8315, 0.5442], ["Si", 0.004, 0.9997, 0.5452], ["Si", 0.1647, 0.3374, 0.545], ["Si", 0.3306, 0.6664, 0.5461], ["Si", 0.3334, 0.1663, 0.5343], ["Si", 0.4985, 0.4989, 0.5452], ["Si", 0.6669, 0.8342, 0.5452], ["Si", 0.5032, 0.0035, 0.5427], ["Si", 0.6643, 0.3278, 0.542], ["Si", 0.8348, 0.6732, 0.5442], ["Si", 0.8327, 0.1702, 0.5435], ["C", 0.1649, 0.6653, 0.5318], ["C", 0.334, 0.9991, 0.5304], ["C", 0.1666, 0.1691, 0.5312], ["C", 0.3333, 0.5008, 0.5322], ["C", 0.4988, 0.8336, 0.532], ["C", 0.5005, 0.3348, 0.5303], ["C", 0.664, 0.6662, 0.5317], ["C", 0.8365, 0.0024, 0.5324], ["C", 0.6677, 0.1658, 0.5294], ["C", 0.8289, 0.5006, 0.5315], ["C", 0.0023, 0.836, 0.5308], ["C", 0.9987, 0.3361, 0.5318], ["Si", 0.1659, 0.6656, 0.4944], ["Si", 0.3332, 0.9984, 0.4925], ["Si", 0.1653, 0.167, 0.4929], ["Si", 0.3334, 0.5011, 0.4944], ["Si", 0.4997, 0.8327, 0.4942], ["Si", 0.5011, 0.3352, 0.4925], ["Si", 0.6658, 0.6667, 0.4942], ["Si", 0.8337, 0.9999, 0.4943], ["Si", 0.6677, 0.1664, 0.4928], ["Si", 0.8334, 0.5006, 0.494], ["Si", 0.9997, 0.8332, 0.4938], ["Si", 1.0, 0.3347, 0.4942], ["C", 0.1667, 0.5, 0.4811], ["C", 0.3333, 0.8333, 0.4811], ["C", 0.1667, 1.0, 0.4811], ["C", 0.3333, 0.3333, 0.4811], ["C", 0.5, 0.6667, 0.4811], ["C", 0.5, 0.1667, 0.4811], ["C", 0.6667, 0.5, 0.4811], ["C", 0.8333, 0.8333, 0.4811], ["C", 0.6667, 1.0, 0.4811], ["C", 0.8333, 0.3333, 0.4811], ["C", 0.0, 0.6667, 0.4811], ["C", 0.0, 0.1667, 0.4811], ["Si", 0.1667, 0.5, 0.4435], ["Si", 0.3333, 0.8333, 0.4435], ["Si", 0.1667, 1.0, 0.4435], ["Si", 0.3333, 0.3333, 0.4435], ["Si", 0.5, 0.6667, 0.4435], ["Si", 0.5, 0.1667, 0.4435], ["Si", 0.6667, 0.5, 0.4435], ["Si", 0.8333, 0.8333, 0.4435], ["Si", 0.6667, 1.0, 0.4435], ["Si", 0.8333, 0.3333, 0.4435], ["Si", 0.0, 0.6667, 0.4435], ["Si", 0.0, 0.1667, 0.4435], ["C", 0.1667, 0.6667, 0.431], ["C", 0.3333, 0.0, 0.431], ["C", 0.1667, 0.1667, 0.431], ["C", 0.3333, 0.5, 0.431], ["C", 0.5, 0.8333, 0.431], ["C", 0.5, 0.3333, 0.431], ["C", 0.6667, 0.6667, 0.431], ["C", 0.8333, 0.0, 0.431], ["C", 0.6667, 0.1667, 0.431], ["C", 0.8333, 0.5, 0.431], ["C", 0.0, 0.8333, 0.431], ["C", 0.0, 0.3333, 0.431], ["Si", 0.1667, 0.6667, 0.3936], ["Si", 0.3333, 0.0, 0.3936], ["Si", 0.1667, 0.1667, 0.3936], ["Si", 0.3333, 0.5, 0.3936], ["Si", 0.5, 0.8333, 0.3936], ["Si", 0.5, 0.3333, 0.3936], ["Si", 0.6667, 0.6667, 0.3936], ["Si", 0.8333, 0.0, 0.3936], ["Si", 0.6667, 0.1667, 0.3936], ["Si", 0.8333, 0.5, 0.3936], ["Si", 0.0, 0.8333, 0.3936], ["Si", 0.0, 0.3333, 0.3936], ["C", 1.0, 0.5, 0.3812], ["C", 0.1667, 0.8333, 0.3812], ["C", 0.0, 0.0, 0.3812], ["C", 0.1667, 0.3333, 0.3812], ["C", 0.3333, 0.6667, 0.3812], ["C", 0.3333, 0.1667, 0.3812], ["C", 0.5, 0.5, 0.3812], ["C", 0.6667, 0.8333, 0.3812], ["C", 0.5, 1.0, 0.3812], ["C", 0.6667, 0.3333, 0.3812], ["C", 0.8333, 0.6667, 0.3812], ["C", 0.8333, 0.1667, 0.3812], ["Si", 1.0, 0.5, 0.3437], ["Si", 0.1667, 0.8333, 0.3437], ["Si", 0.0, 0.0, 0.3437], ["Si", 0.1667, 0.3333, 0.3437], ["Si", 0.3333, 0.6667, 0.3437], ["Si", 0.3333, 0.1667, 0.3437], ["Si", 0.5, 0.5, 0.3437], ["Si", 0.6667, 0.8333, 0.3437], ["Si", 0.5, 1.0, 0.3437], ["Si", 0.6667, 0.3333, 0.3437], ["Si", 0.8333, 0.6667, 0.3437], ["Si", 0.8333, 0.1667, 0.3437], ["C", 0.1667, 0.6667, 0.3312], ["C", 0.3333, 0.0, 0.3312], ["C", 0.1667, 0.1667, 0.3312], ["C", 0.3333, 0.5, 0.3312], ["C", 0.5, 0.8333, 0.3312], ["C", 0.5, 0.3333, 0.3312], ["C", 0.6667, 0.6667, 0.3312], ["C", 0.8333, 0.0, 0.3312], ["C", 0.6667, 0.1667, 0.3312], ["C", 0.8333, 0.5, 0.3312], ["C", 0.0, 0.8333, 0.3312], ["C", 0.0, 0.3333, 0.3312], ["H", 0.1667, 0.6667, 0.31], ["H", 0.3333, 0.0, 0.31], ["H", 0.1667, 0.1667, 0.31], ["H", 0.3333, 0.5, 0.31], ["H", 0.5, 0.8333, 0.31], ["H", 0.5, 0.3333, 0.31], ["H", 0.6667, 0.6667, 0.31], ["H", 0.8333, 0.0, 0.31], ["H", 0.6667, 0.1667, 0.31], ["H", 0.8333, 0.5, 0.31], ["H", 0.0, 0.8333, 0.31], ["H", 0.0, 0.3333, 0.31], ["Si", 0.0032, 0.5033, 0.0013], ["Si", 0.1662, 0.8375, 0.0019], ["Si", 0.9991, 0.0008, 0.9985], ["Si", 0.1701, 0.3396, 0.9985], ["Si", 0.3372, 0.6707, 0.0007], ["Si", 0.3327, 0.1671, 0.0016], ["Si", 0.5029, 0.5039, 0.0017], ["Si", 0.6663, 0.8289, 0.9986], ["Si", 0.4999, 0.0008, 0.9982], ["Si", 0.6698, 0.3332, 0.0012], ["Si", 0.832, 0.6637, 0.9992], ["Si", 0.8366, 0.1697, 0.9987], ["C", 0.1695, 0.6703, 0.013], ["C", 0.3347, 0.002, 0.0126], ["C", 0.1666, 0.1694, 0.0119], ["C", 0.3358, 0.5038, 0.0125], ["C", 0.502, 0.8359, 0.012], ["C", 0.5016, 0.3344, 0.013], ["C", 0.6685, 0.6667, 0.013], ["C", 0.8328, 0.0002, 0.0114], ["C", 0.6672, 0.1659, 0.0119], ["C", 0.8352, 0.4992, 0.0127], ["C", 0.9984, 0.834, 0.0124], ["C", 0.0027, 0.3361, 0.0121], ["Si", 0.1672, 0.6672, 0.0503], ["Si", 0.3338, 0.0003, 0.0501], ["Si", 0.166, 0.167, 0.0495], ["Si", 0.3336, 0.5008, 0.05], ["Si", 0.5008, 0.8341, 0.0495], ["Si", 0.5004, 0.3336, 0.0503], ["Si", 0.6673, 0.6672, 0.05], ["Si", 0.8331, 0.9999, 0.0491], ["Si", 0.6668, 0.166, 0.0495], ["Si", 0.8336, 0.4998, 0.0501], ["Si", 0.9992, 0.8336, 0.0497], ["Si", 0.0002, 0.3333, 0.0496], ["C", 0.1667, 0.5, 0.0623], ["C", 0.3333, 0.8333, 0.0623], ["C", 0.1667, 1.0, 0.0623], ["C", 0.3333, 0.3333, 0.0623], ["C", 0.5, 0.6667, 0.0623], ["C", 0.5, 0.1667, 0.0623], ["C", 0.6667, 0.5, 0.0623], ["C", 0.8333, 0.8333, 0.0623], ["C", 0.6667, 1.0, 0.0623], ["C", 0.8333, 0.3333, 0.0623], ["C", 0.0, 0.6667, 0.0623], ["C", 0.0, 0.1667, 0.0623], ["Si", 0.1667, 0.5, 0.0998], ["Si", 0.3333, 0.8333, 0.0998], ["Si", 0.1667, 1.0, 0.0998], ["Si", 0.3333, 0.3333, 0.0998], ["Si", 0.5, 0.6667, 0.0998], ["Si", 0.5, 0.1667, 0.0998], ["Si", 0.6667, 0.5, 0.0998], ["Si", 0.8333, 0.8333, 0.0998], ["Si", 0.6667, 1.0, 0.0998], ["Si", 0.8333, 0.3333, 0.0998], ["Si", 0.0, 0.6667, 0.0998], ["Si", 0.0, 0.1667, 0.0998], ["C", 0.1667, 0.6667, 0.1124], ["C", 0.3333, 0.0, 0.1124], ["C", 0.1667, 0.1667, 0.1124], ["C", 0.3333, 0.5, 0.1124], ["C", 0.5, 0.8333, 0.1124], ["C", 0.5, 0.3333, 0.1124], ["C", 0.6667, 0.6667, 0.1124], ["C", 0.8333, 0.0, 0.1124], ["C", 0.6667, 0.1667, 0.1124], ["C", 0.8333, 0.5, 0.1124], ["C", 0.0, 0.8333, 0.1124], ["C", 0.0, 0.3333, 0.1124], ["Si", 0.1667, 0.6667, 0.1498], ["Si", 0.3333, 0.0, 0.1498], ["Si", 0.1667, 0.1667, 0.1498], ["Si", 0.3333, 0.5, 0.1498], ["Si", 0.5, 0.8333, 0.1498], ["Si", 0.5, 0.3333, 0.1498], ["Si", 0.6667, 0.6667, 0.1498], ["Si", 0.8333, 0.0, 0.1498], ["Si", 0.6667, 0.1667, 0.1498], ["Si", 0.8333, 0.5, 0.1498], ["Si", 0.0, 0.8333, 0.1498], ["Si", 0.0, 0.3333, 0.1498], ["C", 1.0, 0.5, 0.1621], ["C", 0.1667, 0.8333, 0.1621], ["C", 0.0, 0.0, 0.1621], ["C", 0.1667, 0.3333, 0.1621], ["C", 0.3333, 0.6667, 0.1621], ["C", 0.3333, 0.1667, 0.1621], ["C", 0.5, 0.5, 0.1621], ["C", 0.6667, 0.8333, 0.1621], ["C", 0.5, 1.0, 0.1621], ["C", 0.6667, 0.3333, 0.1621], ["C", 0.8333, 0.6667, 0.1621], ["C", 0.8333, 0.1667, 0.1621], ["Si", 1.0, 0.5, 0.1997], ["Si", 0.1667, 0.8333, 0.1997], ["Si", 0.0, 0.0, 0.1997], ["Si", 0.1667, 0.3333, 0.1997], ["Si", 0.3333, 0.6667, 0.1997], ["Si", 0.3333, 0.1667, 0.1997], ["Si", 0.5, 0.5, 0.1997], ["Si", 0.6667, 0.8333, 0.1997], ["Si", 0.5, 1.0, 0.1997], ["Si", 0.6667, 0.3333, 0.1997], ["Si", 0.8333, 0.6667, 0.1997], ["Si", 0.8333, 0.1667, 0.1997], ["C", 0.1667, 0.6667, 0.2122], ["C", 0.3333, 0.0, 0.2122], ["C", 0.1667, 0.1667, 0.2122], ["C", 0.3333, 0.5, 0.2122], ["C", 0.5, 0.8333, 0.2122], ["C", 0.5, 0.3333, 0.2122], ["C", 0.6667, 0.6667, 0.2122], ["C", 0.8333, 0.0, 0.2122], ["C", 0.6667, 0.1667, 0.2122], ["C", 0.8333, 0.5, 0.2122], ["C", 0.0, 0.8333, 0.2122], ["C", 0.0, 0.3333, 0.2122], ["H", 0.1667, 0.6667, 0.2334], ["H", 0.3333, 0.0, 0.2334], ["H", 0.1667, 0.1667, 0.2334], ["H", 0.3333, 0.5, 0.2334], ["H", 0.5, 0.8333, 0.2334], ["H", 0.5, 0.3333, 0.2334], ["H", 0.6667, 0.6667, 0.2334], ["H", 0.8333, 0.0, 0.2334], ["H", 0.6667, 0.1667, 0.2334], ["H", 0.8333, 0.5, 0.2334], ["H", 0.0, 0.8333, 0.2334], ["H", 0.0, 0.3333, 0.2334], ["O", 0.3474, 0.1775, 0.9681], ["Sr", 0.3629, 0.4502, 0.7508], ["O", 0.8159, 0.177, 0.5766], ["O", 0.9205, 0.3153, 0.7957], ["Sr", 0.2627, 0.0502, 0.6689], ["O", 0.4282, 0.8369, 0.7436], ["Sr", 0.7236, 0.7985, 0.8715], ["O", 0.6892, 0.9372, 0.694], ["O", 0.3537, 0.8759, 0.6678], ["O", 0.1134, 0.4303, 0.7509], ["O", 0.1084, 0.3516, 0.8524], ["Sr", 0.6293, 0.0884, 0.6629], ["O", 0.3924, 0.5905, 0.7938], ["O", 0.1559, 0.3859, 0.908], ["Sr", 0.6767, 0.9878, 0.9404], ["Sr", 0.0644, 0.739, 0.8762], ["O", 0.8454, 0.6939, 0.5757], ["O", 0.6247, 0.0099, 0.6183], ["O", 0.4972, 0.4765, 0.5775], ["Sr", 0.6113, 0.3678, 0.7205], ["O", 0.9472, 0.275, 0.6567], ["O", 0.8063, 0.2364, 0.7415], ["O", 0.0362, 0.6684, 0.8265], ["Ge", 0.5065, 0.3388, 0.9566], ["O", 0.2616, 0.0203, 0.6238], ["O", 0.7072, 0.284, 0.6225], ["Ge", 0.0665, 0.2043, 0.6582], ["Sr", 0.3794, 0.5198, 0.8434], ["Sr", 0.1593, 0.185, 0.9368], ["O", 0.4989, 0.4902, 0.9685], ["Sr", 0.9943, 0.3682, 0.7037], ["O", 0.2662, 0.6388, 0.8698], ["Sr", 0.8054, 0.4688, 0.659], ["Sr", 0.4453, 0.7408, 0.7025], ["O", 0.0712, 0.6573, 0.6409], ["Ge", 0.1763, 0.6837, 0.9549], ["Sr", 0.191, 0.6554, 0.7826], ["O", 0.8578, 0.5026, 0.704], ["Sr", 0.3826, 0.0092, 0.7642], ["Sr", 0.8314, 0.0616, 0.8137], ["O", 0.3257, 0.6721, 0.967], ["Sr", 0.9697, 0.8166, 0.8027], ["O", 0.8264, 0.6477, 0.9677], ["Sr", 0.4224, 0.8782, 0.8504], ["Sr", 0.701, 0.9726, 0.7409], ["O", 0.1702, 0.8344, 0.9685], ["Sr", 0.6629, 0.4479, 0.8925], ["O", 0.5085, 0.0244, 0.5749], ["O", 0.3282, 0.6375, 0.6404], ["O", 0.0216, 0.5265, 0.968], ["Ge", 0.6608, 0.1605, 0.5956], ["O", 0.1587, 0.3278, 0.5768], ["O", 0.0279, 0.0133, 0.5771], ["O", 0.5325, 0.9449, 0.8942], ["Sr", 0.9564, 0.808, 0.9355], ["Sr", 0.0297, 0.8292, 0.6097], ["Ge", 0.2254, 0.6924, 0.6599], ["O", 0.3738, 0.2261, 0.7478], ["O", 0.6591, 0.3334, 0.9676], ["Sr", 0.3548, 0.8693, 0.609], ["O", 0.6847, 0.2285, 0.9075], ["O", 0.1798, 0.3565, 0.9668], ["O", 0.5053, 0.5437, 0.7122], ["Sr", 0.2761, 0.2073, 0.5974], ["O", 0.1268, 0.838, 0.7662], ["O", 0.5319, 0.2669, 0.6779], ["Sr", 0.7143, 0.4941, 0.601], ["O", 0.6526, 0.8079, 0.967], ["Sr", 0.4408, 0.4392, 0.6682], ["O", 0.0504, 0.9001, 0.7006], ["Sr", 0.1226, 0.0864, 0.7321], ["O", 0.703, 0.1399, 0.851], ["O", 0.1724, 0.7138, 0.9218], ["O", 0.9771, 0.0206, 0.6471], ["Sr", 0.0627, 0.1176, 0.8729], ["Ge", 0.6972, 0.1075, 0.8853], ["Sr", 0.1097, 0.459, 0.61], ["O", 0.1396, 0.2308, 0.691], ["O", 0.0052, 0.0018, 0.9664], ["Ge", 0.9518, 0.2794, 0.7633], ["O", 0.1587, 0.0041, 0.9036], ["Ge", 0.5207, 0.7745, 0.7997], ["O", 0.1835, 0.8461, 0.5755], ["Sr", 0.0681, 0.7163, 0.7198], ["O", 0.5645, 0.7773, 0.8345], ["O", 0.682, 0.609, 0.6432], ["Sr", 0.9215, 0.357, 0.9314], ["Sr", 0.8499, 0.0182, 0.6054], ["O", 0.4925, 0.9997, 0.9661], ["O", 0.841, 0.1822, 0.9667], ["O", 0.3306, 0.6634, 0.5783], ["Sr", 0.4039, 0.5549, 0.926], ["O", 0.4605, 0.329, 0.9238], ["O", 0.9374, 0.9496, 0.8395], ["Sr", 0.9072, 0.4126, 0.8352], ["O", 0.6372, 0.2953, 0.5737], ["O", 0.6888, 0.8546, 0.7843], ["Ge", 0.1271, 0.4665, 0.8796], ["O", 0.5185, 0.5556, 0.8818], ["Sr", 0.5132, 0.6643, 0.6075], ["Sr", 0.8217, 0.8259, 0.6778], ["O", 0.6711, 0.8368, 0.577], ["O", 0.1836, 0.6074, 0.6911], ["O", 0.8436, 0.6911, 0.894], ["O", 0.4243, 0.8715, 0.802], ["O", 0.9611, 0.117, 0.7653], ["O", 0.2206, 0.3018, 0.6375], ["Sr", 0.3729, 0.0173, 0.925], ["O", 0.8343, 0.068, 0.8965], ["O", 0.979, 0.5039, 0.5776], ["O", 0.9633, 0.4684, 0.8834]]}, "structure_after_r2scan": {"lattice_angstrom": [[9.228, 5.328, 0.0], [-9.228, 5.328, 0.0], [0.0, 0.0, 50.433]], "sites_fractional": [["Si", 0.9942, 0.5016, 0.5456], ["Si", 0.1654, 0.8305, 0.5437], ["Si", 0.0033, 0.9982, 0.5448], ["Si", 0.1644, 0.336, 0.5447], ["Si", 0.3297, 0.6647, 0.5457], ["Si", 0.333, 0.165, 0.5342], ["Si", 0.4976, 0.4973, 0.5447], ["Si", 0.6653, 0.8319, 0.5449], ["Si", 0.502, 0.0022, 0.5424], ["Si", 0.6635, 0.3262, 0.5418], ["Si", 0.8337, 0.6715, 0.544], ["Si", 0.832, 0.1689, 0.5433], ["C", 0.1644, 0.6643, 0.5316], ["C", 0.3332, 0.998, 0.53], ["C", 0.1661, 0.1678, 0.5311], ["C", 0.3327, 0.4997, 0.532], ["C", 0.4979, 0.8325, 0.5319], ["C", 0.4999, 0.3333, 0.5301], ["C", 0.6637, 0.6652, 0.5315], ["C", 0.8352, 0.001, 0.5325], ["C", 0.6671, 0.1646, 0.5294], ["C", 0.8283, 0.4994, 0.5315], ["C", 0.0014, 0.8343, 0.5307], ["C", 0.9982, 0.3348, 0.5318], ["Si", 0.1657, 0.6653, 0.4943], ["Si", 0.333, 0.9983, 0.4924], ["Si", 0.1655, 0.1669, 0.4928], ["Si", 0.3333, 0.5009, 0.4943], ["Si", 0.4996, 0.8326, 0.4942], ["Si", 0.5009, 0.3348, 0.4924], ["Si", 0.6656, 0.6665, 0.4942], ["Si", 0.8335, 0.9996, 0.4944], ["Si", 0.6677, 0.1661, 0.4928], ["Si", 0.8331, 0.5002, 0.494], ["Si", 0.9995, 0.8328, 0.4938], ["Si", 0.9999, 0.3345, 0.4942], ["C", 0.1667, 0.5, 0.4811], ["C", 0.3333, 0.8333, 0.4811], ["C", 0.1667, 1.0, 0.4811], ["C", 0.3333, 0.3333, 0.4811], ["C", 0.5, 0.6667, 0.4811], ["C", 0.5, 0.1667, 0.4811], ["C", 0.6667, 0.5, 0.4811], ["C", 0.8333, 0.8333, 0.4811], ["C", 0.6667, 1.0, 0.4811], ["C", 0.8333, 0.3333, 0.4811], ["C", 0.0, 0.6667, 0.4811], ["C", 0.0, 0.1667, 0.4811], ["Si", 0.1667, 0.5, 0.4435], ["Si", 0.3333, 0.8333, 0.4435], ["Si", 0.1667, 1.0, 0.4435], ["Si", 0.3333, 0.3333, 0.4435], ["Si", 0.5, 0.6667, 0.4435], ["Si", 0.5, 0.1667, 0.4435], ["Si", 0.6667, 0.5, 0.4435], ["Si", 0.8333, 0.8333, 0.4435], ["Si", 0.6667, 1.0, 0.4435], ["Si", 0.8333, 0.3333, 0.4435], ["Si", 0.0, 0.6667, 0.4435], ["Si", 0.0, 0.1667, 0.4435], ["C", 0.1667, 0.6667, 0.431], ["C", 0.3333, 0.0, 0.431], ["C", 0.1667, 0.1667, 0.431], ["C", 0.3333, 0.5, 0.431], ["C", 0.5, 0.8333, 0.431], ["C", 0.5, 0.3333, 0.431], ["C", 0.6667, 0.6667, 0.431], ["C", 0.8333, 0.0, 0.431], ["C", 0.6667, 0.1667, 0.431], ["C", 0.8333, 0.5, 0.431], ["C", 0.0, 0.8333, 0.431], ["C", 0.0, 0.3333, 0.431], ["Si", 0.1667, 0.6667, 0.3936], ["Si", 0.3333, 0.0, 0.3936], ["Si", 0.1667, 0.1667, 0.3936], ["Si", 0.3333, 0.5, 0.3936], ["Si", 0.5, 0.8333, 0.3936], ["Si", 0.5, 0.3333, 0.3936], ["Si", 0.6667, 0.6667, 0.3936], ["Si", 0.8333, 0.0, 0.3936], ["Si", 0.6667, 0.1667, 0.3936], ["Si", 0.8333, 0.5, 0.3936], ["Si", 0.0, 0.8333, 0.3936], ["Si", 0.0, 0.3333, 0.3936], ["C", 1.0, 0.5, 0.3812], ["C", 0.1667, 0.8333, 0.3812], ["C", 0.0, 0.0, 0.3812], ["C", 0.1667, 0.3333, 0.3812], ["C", 0.3333, 0.6667, 0.3812], ["C", 0.3333, 0.1667, 0.3812], ["C", 0.5, 0.5, 0.3812], ["C", 0.6667, 0.8333, 0.3812], ["C", 0.5, 1.0, 0.3812], ["C", 0.6667, 0.3333, 0.3812], ["C", 0.8333, 0.6667, 0.3812], ["C", 0.8333, 0.1667, 0.3812], ["Si", 1.0, 0.5, 0.3437], ["Si", 0.1667, 0.8333, 0.3437], ["Si", 0.0, 0.0, 0.3437], ["Si", 0.1667, 0.3333, 0.3437], ["Si", 0.3333, 0.6667, 0.3437], ["Si", 0.3333, 0.1667, 0.3437], ["Si", 0.5, 0.5, 0.3437], ["Si", 0.6667, 0.8333, 0.3437], ["Si", 0.5, 1.0, 0.3437], ["Si", 0.6667, 0.3333, 0.3437], ["Si", 0.8333, 0.6667, 0.3437], ["Si", 0.8333, 0.1667, 0.3437], ["C", 0.1667, 0.6667, 0.3312], ["C", 0.3333, 0.0, 0.3312], ["C", 0.1667, 0.1667, 0.3312], ["C", 0.3333, 0.5, 0.3312], ["C", 0.5, 0.8333, 0.3312], ["C", 0.5, 0.3333, 0.3312], ["C", 0.6667, 0.6667, 0.3312], ["C", 0.8333, 0.0, 0.3312], ["C", 0.6667, 0.1667, 0.3312], ["C", 0.8333, 0.5, 0.3312], ["C", 0.0, 0.8333, 0.3312], ["C", 0.0, 0.3333, 0.3312], ["H", 0.1667, 0.6667, 0.31], ["H", 0.3333, 0.0, 0.31], ["H", 0.1667, 0.1667, 0.31], ["H", 0.3333, 0.5, 0.31], ["H", 0.5, 0.8333, 0.31], ["H", 0.5, 0.3333, 0.31], ["H", 0.6667, 0.6667, 0.31], ["H", 0.8333, 0.0, 0.31], ["H", 0.6667, 0.1667, 0.31], ["H", 0.8333, 0.5, 0.31], ["H", 0.0, 0.8333, 0.31], ["H", 0.0, 0.3333, 0.31], ["Si", 0.0016, 0.5018, 0.0013], ["Si", 0.1659, 0.8365, 0.0018], ["Si", 0.9981, 1.0, 0.9983], ["Si", 0.1682, 0.3379, 0.9983], ["Si", 0.3368, 0.6692, 0.0009], ["Si", 0.3312, 0.1646, 0.0019], ["Si", 0.5016, 0.5022, 0.0017], ["Si", 0.6643, 0.8262, 0.9987], ["Si", 0.5, 0.9994, 0.9984], ["Si", 0.6694, 0.3319, 0.0011], ["Si", 0.8305, 0.6621, 0.9988], ["Si", 0.8355, 0.1686, 0.999], ["C", 0.1686, 0.669, 0.0128], ["C", 0.3341, 0.0002, 0.0127], ["C", 0.1656, 0.1682, 0.0116], ["C", 0.3345, 0.502, 0.0124], ["C", 0.5013, 0.8344, 0.0121], ["C", 0.5007, 0.3329, 0.0128], ["C", 0.6676, 0.665, 0.0129], ["C", 0.8317, 0.9986, 0.0112], ["C", 0.6668, 0.1651, 0.012], ["C", 0.8342, 0.4985, 0.0126], ["C", 0.9978, 0.8329, 0.0119], ["C", 0.0018, 0.3351, 0.0121], ["Si", 0.1671, 0.667, 0.0503], ["Si", 0.3337, 0.9999, 0.0501], ["Si", 0.1657, 0.1668, 0.0495], ["Si", 0.3334, 0.5004, 0.05], ["Si", 0.5007, 0.8339, 0.0496], ["Si", 0.5003, 0.3333, 0.0504], ["Si", 0.6672, 0.6669, 0.05], ["Si", 0.8328, 0.9994, 0.049], ["Si", 0.6667, 0.1659, 0.0496], ["Si", 0.8334, 0.4995, 0.05], ["Si", 0.9989, 0.8334, 0.0496], ["Si", 0.0001, 0.3332, 0.0496], ["C", 0.1667, 0.5, 0.0623], ["C", 0.3333, 0.8333, 0.0623], ["C", 0.1667, 1.0, 0.0623], ["C", 0.3333, 0.3333, 0.0623], ["C", 0.5, 0.6667, 0.0623], ["C", 0.5, 0.1667, 0.0623], ["C", 0.6667, 0.5, 0.0623], ["C", 0.8333, 0.8333, 0.0623], ["C", 0.6667, 1.0, 0.0623], ["C", 0.8333, 0.3333, 0.0623], ["C", 0.0, 0.6667, 0.0623], ["C", 0.0, 0.1667, 0.0623], ["Si", 0.1667, 0.5, 0.0998], ["Si", 0.3333, 0.8333, 0.0998], ["Si", 0.1667, 1.0, 0.0998], ["Si", 0.3333, 0.3333, 0.0998], ["Si", 0.5, 0.6667, 0.0998], ["Si", 0.5, 0.1667, 0.0998], ["Si", 0.6667, 0.5, 0.0998], ["Si", 0.8333, 0.8333, 0.0998], ["Si", 0.6667, 1.0, 0.0998], ["Si", 0.8333, 0.3333, 0.0998], ["Si", 0.0, 0.6667, 0.0998], ["Si", 0.0, 0.1667, 0.0998], ["C", 0.1667, 0.6667, 0.1124], ["C", 0.3333, 0.0, 0.1124], ["C", 0.1667, 0.1667, 0.1124], ["C", 0.3333, 0.5, 0.1124], ["C", 0.5, 0.8333, 0.1124], ["C", 0.5, 0.3333, 0.1124], ["C", 0.6667, 0.6667, 0.1124], ["C", 0.8333, 0.0, 0.1124], ["C", 0.6667, 0.1667, 0.1124], ["C", 0.8333, 0.5, 0.1124], ["C", 0.0, 0.8333, 0.1124], ["C", 0.0, 0.3333, 0.1124], ["Si", 0.1667, 0.6667, 0.1498], ["Si", 0.3333, 0.0, 0.1498], ["Si", 0.1667, 0.1667, 0.1498], ["Si", 0.3333, 0.5, 0.1498], ["Si", 0.5, 0.8333, 0.1498], ["Si", 0.5, 0.3333, 0.1498], ["Si", 0.6667, 0.6667, 0.1498], ["Si", 0.8333, 0.0, 0.1498], ["Si", 0.6667, 0.1667, 0.1498], ["Si", 0.8333, 0.5, 0.1498], ["Si", 0.0, 0.8333, 0.1498], ["Si", 0.0, 0.3333, 0.1498], ["C", 1.0, 0.5, 0.1621], ["C", 0.1667, 0.8333, 0.1621], ["C", 0.0, 0.0, 0.1621], ["C", 0.1667, 0.3333, 0.1621], ["C", 0.3333, 0.6667, 0.1621], ["C", 0.3333, 0.1667, 0.1621], ["C", 0.5, 0.5, 0.1621], ["C", 0.6667, 0.8333, 0.1621], ["C", 0.5, 1.0, 0.1621], ["C", 0.6667, 0.3333, 0.1621], ["C", 0.8333, 0.6667, 0.1621], ["C", 0.8333, 0.1667, 0.1621], ["Si", 1.0, 0.5, 0.1997], ["Si", 0.1667, 0.8333, 0.1997], ["Si", 0.0, 0.0, 0.1997], ["Si", 0.1667, 0.3333, 0.1997], ["Si", 0.3333, 0.6667, 0.1997], ["Si", 0.3333, 0.1667, 0.1997], ["Si", 0.5, 0.5, 0.1997], ["Si", 0.6667, 0.8333, 0.1997], ["Si", 0.5, 1.0, 0.1997], ["Si", 0.6667, 0.3333, 0.1997], ["Si", 0.8333, 0.6667, 0.1997], ["Si", 0.8333, 0.1667, 0.1997], ["C", 0.1667, 0.6667, 0.2122], ["C", 0.3333, 0.0, 0.2122], ["C", 0.1667, 0.1667, 0.2122], ["C", 0.3333, 0.5, 0.2122], ["C", 0.5, 0.8333, 0.2122], ["C", 0.5, 0.3333, 0.2122], ["C", 0.6667, 0.6667, 0.2122], ["C", 0.8333, 0.0, 0.2122], ["C", 0.6667, 0.1667, 0.2122], ["C", 0.8333, 0.5, 0.2122], ["C", 0.0, 0.8333, 0.2122], ["C", 0.0, 0.3333, 0.2122], ["H", 0.1667, 0.6667, 0.2334], ["H", 0.3333, 0.0, 0.2334], ["H", 0.1667, 0.1667, 0.2334], ["H", 0.3333, 0.5, 0.2334], ["H", 0.5, 0.8333, 0.2334], ["H", 0.5, 0.3333, 0.2334], ["H", 0.6667, 0.6667, 0.2334], ["H", 0.8333, 0.0, 0.2334], ["H", 0.6667, 0.1667, 0.2334], ["H", 0.8333, 0.5, 0.2334], ["H", 0.0, 0.8333, 0.2334], ["H", 0.0, 0.3333, 0.2334], ["O", 0.3451, 0.172, 0.9684], ["Sr", 0.3563, 0.4348, 0.7517], ["O", 0.8149, 0.1742, 0.5765], ["O", 0.9268, 0.313, 0.7964], ["Sr", 0.2575, 0.0355, 0.6687], ["O", 0.4424, 0.8507, 0.7407], ["Sr", 0.7296, 0.7949, 0.8723], ["O", 0.686, 0.9224, 0.693], ["O", 0.3497, 0.8644, 0.6674], ["O", 0.1114, 0.42, 0.7509], ["O", 0.112, 0.3448, 0.8526], ["Sr", 0.6258, 0.0773, 0.6623], ["O", 0.3904, 0.5734, 0.7947], ["O", 0.1675, 0.3853, 0.9078], ["Sr", 0.6808, 0.986, 0.9414], ["Sr", 0.067, 0.7308, 0.8764], ["O", 0.8424, 0.6901, 0.5757], ["O", 0.6221, 0.0054, 0.6177], ["O", 0.4968, 0.4743, 0.577], ["Sr", 0.6, 0.3464, 0.7204], ["O", 0.9362, 0.2572, 0.6571], ["O", 0.8056, 0.2273, 0.7423], ["O", 0.0127, 0.6401, 0.8274], ["Ge", 0.5036, 0.3328, 0.9573], ["O", 0.2612, 0.0152, 0.6237], ["O", 0.706, 0.2797, 0.6223], ["Ge", 0.0584, 0.1901, 0.6577], ["Sr", 0.3864, 0.512, 0.8446], ["Sr", 0.1659, 0.1839, 0.937], ["O", 0.4956, 0.4849, 0.9684], ["Sr", 0.9879, 0.3554, 0.7033], ["O", 0.2699, 0.6336, 0.8685], ["Sr", 0.7952, 0.4553, 0.6589], ["Sr", 0.441, 0.7301, 0.7018], ["O", 0.0642, 0.6508, 0.6412], ["Ge", 0.1763, 0.6813, 0.9554], ["Sr", 0.1629, 0.6172, 0.7886], ["O", 0.8474, 0.4838, 0.7043], ["Sr", 0.3637, 0.9805, 0.7649], ["Sr", 0.8327, 0.0475, 0.8127], ["O", 0.3255, 0.6699, 0.9672], ["Sr", 0.9527, 0.7893, 0.803], ["O", 0.8232, 0.6454, 0.9674], ["Sr", 0.4346, 0.8737, 0.8511], ["Sr", 0.6996, 0.9642, 0.7398], ["O", 0.1712, 0.8335, 0.9681], ["Sr", 0.6718, 0.4505, 0.897], ["O", 0.5058, 0.0224, 0.5747], ["O", 0.3196, 0.6263, 0.6401], ["O", 0.0194, 0.5255, 0.9677], ["Ge", 0.6587, 0.1574, 0.5951], ["O", 0.1588, 0.3245, 0.5765], ["O", 0.027, 0.0108, 0.5768], ["O", 0.5391, 0.9389, 0.8952], ["Sr", 0.9614, 0.809, 0.9365], ["Sr", 0.029, 0.826, 0.6085], ["Ge", 0.2182, 0.682, 0.6597], ["O", 0.3642, 0.2067, 0.7486], ["O", 0.6579, 0.3304, 0.9675], ["Sr", 0.3528, 0.8634, 0.6084], ["O", 0.6978, 0.2284, 0.9067], ["O", 0.1749, 0.3534, 0.9663], ["O", 0.4925, 0.5243, 0.7126], ["Sr", 0.2736, 0.2013, 0.5967], ["O", 0.1111, 0.7948, 0.7686], ["O", 0.5239, 0.2527, 0.6776], ["Sr", 0.71, 0.4904, 0.6008], ["O", 0.648, 0.8015, 0.967], ["Sr", 0.4312, 0.4244, 0.668], ["O", 0.0438, 0.8842, 0.7021], ["Sr", 0.1173, 0.0803, 0.7308], ["O", 0.7018, 0.121, 0.8512], ["O", 0.1779, 0.7077, 0.922], ["O", 0.9722, 0.0069, 0.6465], ["Sr", 0.0667, 0.1095, 0.8727], ["Ge", 0.7032, 0.0999, 0.8859], ["Sr", 0.1045, 0.4513, 0.609], ["O", 0.1334, 0.2161, 0.6903], ["O", 0.0038, 0.0023, 0.9661], ["Ge", 0.9514, 0.2705, 0.7638], ["O", 0.1651, 0.0001, 0.9032], ["Ge", 0.5154, 0.7585, 0.7999], ["O", 0.1848, 0.8456, 0.5751], ["Sr", 0.0564, 0.6947, 0.7211], ["O", 0.569, 0.7671, 0.8343], ["O", 0.6708, 0.5945, 0.6438], ["Sr", 0.9359, 0.3516, 0.9322], ["Sr", 0.8458, 0.0116, 0.6046], ["O", 0.495, 0.9974, 0.9663], ["O", 0.8403, 0.1805, 0.967], ["O", 0.3283, 0.6598, 0.578], ["Sr", 0.4092, 0.5593, 0.9279], ["O", 0.4574, 0.3201, 0.9243], ["O", 0.9404, 0.9397, 0.8389], ["Sr", 0.8965, 0.387, 0.8377], ["O", 0.6365, 0.2932, 0.5736], ["O", 0.6807, 0.8413, 0.7835], ["Ge", 0.1334, 0.4623, 0.8797], ["O", 0.5282, 0.5545, 0.8828], ["Sr", 0.5081, 0.6577, 0.6069], ["Sr", 0.8186, 0.8117, 0.6769], ["O", 0.6667, 0.8314, 0.5768], ["O", 0.1755, 0.596, 0.6909], ["O", 0.8524, 0.6933, 0.8948], ["O", 0.4115, 0.8474, 0.8026], ["O", 0.9618, 0.109, 0.7659], ["O", 0.2104, 0.2906, 0.6369], ["Sr", 0.374, 0.0105, 0.9262], ["O", 0.8415, 0.0619, 0.8963], ["O", 0.9784, 0.502, 0.5772], ["O", 0.9706, 0.464, 0.8841]]}, "definitions": "The barrier for holes is the channel's valence edge less the insulator's, and that for electrons is the insulator's conduction edge less the channel's. By our own rule, the glass's valence edge passes over one filled level for every 20 anions, which in oxides usually puts it 0.2 to 0.7 eV under the highest, and with nitrogen can put it further. Its conduction edge passes over up to as many empty levels that are spread over fewer than ten atoms.", "run_times": ["r²SCAN and HSE06 on the channel's crystal (8 atoms): 8 s on 16 vCPUs (Intel Xeon).", "melt, quench and vibrations of the glass with PET-MAD, 6 runs (99 atoms): 1,596 to 2,831 s each on 4 vCPUs (AMD EPYC, Intel Xeon).", "r²SCAN relaxation of the glass in the DFT code, 6 runs (99 atoms): 202 to 524 s each on 16 vCPUs (AMD EPYC, Intel Xeon).", "levels of the glass in the DFT code, once with HSE06 and twice with dielectric-dependent PBE0, 6 runs (99 atoms): 250 to 460 s each on 16 vCPUs (AMD EPYC, Intel Xeon).", "melt and quench of the insulator on the channel with PET-MAD, 10 runs (279 atoms): 861 to 2,237 s each on 16 vCPUs (AMD EPYC, Intel Xeon).", "r²SCAN relaxation of the stack in the DFT code, 10 runs (375 atoms): 296 to 822 s each on 16 vCPUs (AMD EPYC, Intel Xeon)."]}